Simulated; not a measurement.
{"formula": "HAs2PO6", "space_group": "P2_1/c", "property": "Bader charges", "method": {"name": "r²SCAN+rVV10, with Bader's analysis of the density", "program": "our DFT code", "known_error": "In our tests on over 100 crystals, our DFT code's and VASP's mean charges of an element differed by 0.01 e in the median, and by about 0.3 e at most, in perchlorates, where our DFT code's match a calculation with all the electrons."}, "notes": ["Sites are numbered by element in the order of the structure's list, and are given only where an element's atoms differ by 0.05 e or more.", "A Bader charge is not an oxidation state: in a salt it's usually smaller, and in an alloy it also counts how the atoms share the space.", "Our own script averages the atoms' charges, and gives any maximum of the density on a bond between two like atoms of a non-metal or metalloid to those atoms.", "The remaining notes are on the crystal's structure and ground state.", "The gap in r²SCAN+rVV10 is typically 20 to 30% too narrow, by our tests."], "caution": "The crystal's structure or ground state is in some doubt; see the notes after the results.", "structure": {"cell": {"a": 4.91, "b": 9.443, "c": 12.59, "beta": 113.31}, "sites": [["H", "4e", 0.1471, 0.1139, 0.263], ["As", "4e", 0.0977, 0.0576, 0.8738], ["As", "4e", 0.2323, 0.0441, 0.6486], ["P", "4e", 0.2868, 0.7549, 0.364], ["O", "4e", -0.1432, 0.1277, 0.587], ["O", "4e", -0.1255, 0.2318, 0.2642], ["O", "4e", 0.2139, 0.4711, 0.7347], ["O", "4e", 0.3022, 0.6179, 0.4338], ["O", "4e", 0.3222, 0.0927, 0.7938], ["O", "4e", 0.6159, 0.7997, 0.3965]], "relaxed_in": "r²SCAN+rVV10", "starting_structure": "a calculated one from the Materials Project"}, "values": {"mean_charges_e": {"H": 0.63, "As": 1.9, "P": 3.87, "O": -1.38}, "charges_of_unlike_sites_e": {"O1": -1.45, "O2": -1.51, "O3": -1.23, "O4": -1.46, "O5": -1.2, "O6": -1.44}, "mean_basin_volumes_Å3": {"H": 1.8, "As": 16.5, "P": 2.8, "O": 15.5}}, "ground_state": {"method": "r²SCAN+rVV10", "program": "our DFT code", "energy_above_hull_meV_per_atom": 49, "magnetic_order": "none"}, "notes_on_the_results": {"notes": ["The basins leave out 3% of the cell, where the density is under 0.001 electrons per bohr³.", "The remaining notes are on the crystal's structure and ground state.", "The crystal's relaxation moved far from the starting structure."]}, "run_times": {"this_property": ["Our DFT code, r²SCAN+rVV10 single point with Bader charges (40 atoms, 72 k-points): 19 s on 16 vCPUs (AMD EPYC)."]}}